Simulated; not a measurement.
{"step": "Al(N(CH3)2)(C2H5)* → Al(C2H5)* + N(CH3)2*", "face": "Al₃Ta(110)", "about": "Part of a network of reactions for the thermal atomic layer deposition of Al3Ta on itself. The slab was cut from the crystal at rev-vdW-DF2's lattice (a = 3.846, c = 8.550 Å), and is 8.1 Å thick, with its lowest 57% of atoms held and Al outermost. In rev-vdW-DF2 it had the lowest surface energy of 23 endings of 9 low-index faces that aren't polar, each in its smallest cell, at chemical potentials midway between those of the film's equilibria with its two neighbouring solids. In rev-vdW-DF2's tests of this slab with Cl, CO and an adatom, a finer k-mesh than the energies' moved an energy of adsorption by up to 0.01 eV (0.7%), a wider cell (where the site was the same) by 0.01 eV (0.6%), and more held layers by 0.04 eV (2.3%), where the percentages are of those energies' mean size.", "method": "Plane-wave PAW DFT in our DFT code. rev-vdW-DF2 made the structures and vibrations, from starts that learned potentials proposed, and r²SCAN+rVV10, optB88-vdW and RPBE are single points on those structures. optB88-vdW is close kin to rev-vdW-DF2, so their agreement shows little, and RPBE has no dispersion, so it binds large fragments too weakly. A star marks what is adsorbed. Each fragment is alone in its cell on a clean face, where a film that grows is crowded and rough. Energies are electronic, with no zero-point energy unless they say so. The slab is Al66Ta18, with its lowest 48 atoms held, in a cell of 1.40 nm² by 27.5 Å, with a dipole correction. Its k-mesh is 2×2 shifted for structures and 3×3 for energies, which are extrapolated from a Gaussian smearing of 0.2 eV. Each energy had a search for lower electronic states. rev-vdW-DF2's also tested for a magnet, and the other methods have spin only where it found one. Wavenumbers are with the slab held still, so by the reduced mass the stretch of a bond to one of its atoms is too low, by up to about half where that atom is much the lighter. Reactants and products are each at their lowest found, and apart, from runs that aren't among those timed here. Atoms count as bonded within 1.22 times the sum of their covalent radii plus 0.1 Å, and hollows of different stacking aren't told apart.", "search": "The learned potential PET-MAD began 18 scans and 40 guesses with the bonds half made, and refined the lowest, which it also tried at 24 other places. Another learned potential climbed from 32 copies of the lowest tops. DFT tried 3 of the lowest paths, and a lower one may exist. Moves between sites and conformers are taken to be faster than the step. One calculator jumped between all these structures, which is the likely cause of any warning on its trajectory's energy.", "known_errors": ["Against 15 barriers of small molecules on Ru, Rh, Ir and NiAl, derived from measurements (three are those of functionals that match molecular beams, one of them RPBE), the mean absolute error was 0.41 eV (46% of the mean size) in rev-vdW-DF2, 0.50 (55%) in r²SCAN+rVV10, 0.35 (39%) in optB88-vdW and 0.16 (18%) in RPBE. On average rev-vdW-DF2 put the 7 from the gas 0.56 eV (77%) too low, the 5 splittings on the surface 0.29 eV (31%) too low and the 3 recombinations 0.28 eV (22%) too high. In rev-vdW-DF2, 29 differences between them of over 0.2 eV (0.87 on average) were 58% off, and 86% had the right sign. So rev-vdW-DF2 missed our pass mark (0.2 eV and 25%, with differences under 50% off and 85% right in sign). RPBE met it. Trends between faces are barely tested. No measured case had a halogen, a precursor or a large ligand, or was on Mo or a silicide.", "In all 26 whole reactions that were checked against tabulated enthalpies (of metal halides, carbonyls and RuO₄), all four methods put the way from the gaseous precursor to the film too far uphill, by a mean 1.6 to 1.9 eV a molecule (47% to 57% of the mean size). Their spread doesn't show this error, and how it's shared among the steps is unknown.", "A random 162 steps were searched again on PET-MAD alone, about three times as hard and from another seed. In rev-vdW-DF2 its top was over 0.1 eV lower (about 14% of a typical barrier) in 24, and that much higher in 11. Only 10 of the lower ones were converged saddles that lead to the products, and those were at most 0.5 eV lower.", "As a test of the program alone, VASP made r²SCAN+rVV10 single points on the same structures for 1099 steps of smaller fragments without spin. Its barriers differed from our DFT code's by a mean 0.004 eV (0.6% of their mean size), and by at most 0.03."], "outcome": "The top is a saddle that was converged on DFT's forces, with a negative curvature along its mode. DFT relaxations from its two sides gave the structures before and after it. Those could stop at 0.05 eV/Å, so either may be a shelf and no true minimum.", "top_above_the_reactants_eV": {"rev-vdW-DF2": 0.94, "r²SCAN+rVV10": 1.03, "optB88-vdW": 0.95, "RPBE": 0.85, "range": "0.18 eV, 19% of their mean size (0.09 eV without RPBE)"}, "reaction_energy_eV": {"rev-vdW-DF2": 0.52, "r²SCAN+rVV10": 0.59, "optB88-vdW": 0.54, "RPBE": 0.38, "range": "0.21 eV, 41% of their mean size (0.07 eV without RPBE)", "signs": "agree"}, "rates": {"about": "By transition-state theory, at kT/h over the highest in free energy of the top and the two sides, with no tunnelling, diffusion or count of equivalent paths. Where two fragments meet, a constant is per site, and is to be multiplied by both coverages. The adsorbate's atoms vibrate harmonically on a rigid slab, with imaginary modes and those under 50 cm⁻¹ raised to that, which understates the entropy of what is loosely bound.", "°C": [200, 300, 400], "forward": {"rev-vdW-DF2_zero_point_change_to_the_top_eV": -0.04, "rev-vdW-DF2_prefactor_over_the_top_at_300_°C_per_s": "2.2e+13", "log10_rate_constant_per_s": {"rev-vdW-DF2": [3.7, 5.5, 6.7], "r²SCAN+rVV10": [2.7, 4.6, 6.0], "optB88-vdW": [3.6, 5.3, 6.6], "RPBE": [4.7, 6.2, 7.3], "range": [2.0, 1.6, 1.3], "range_without_RPBE": [1.0, 0.9, 0.7]}}, "backward": {"rev-vdW-DF2_zero_point_change_to_the_top_eV": -0.03, "rev-vdW-DF2_prefactor_over_the_top_at_300_°C_per_s": "8.8e+12", "log10_rate_constant_per_s": {"rev-vdW-DF2": [8.8, 9.5, 10.1], "r²SCAN+rVV10": [8.6, 9.4, 9.9], "optB88-vdW": [8.9, 9.6, 10.1], "RPBE": [8.2, 9.0, 9.6], "range": [0.7, 0.6, 0.5], "range_without_RPBE": [0.3, 0.2, 0.2]}}}, "in_rev-vdW-DF2": {"apart": {"Al(N(CH3)2)(C2H5)*": "Al to 4 Al and 1 Ta; N to 1 Al", "Al(C2H5)*": "Al to 3 Al and 1 Ta", "N(CH3)2*": "N to 2 Al"}, "along_the_path": {"before": {"eV_against_the_top_on_the_structures_mesh": -0.91, "parting_Al1–N13_Å": 2.0, "bonded": "Al to 3 Al and 1 Ta; N to 1 Al"}, "top": {"eV_against_the_top_on_the_structures_mesh": 0.0, "parting_Al1–N13_Å": 2.98, "bonded": "Al to 4 Al and 1 Ta; N to 1 Al"}, "after": {"eV_against_the_top_on_the_structures_mesh": -0.46, "parting_Al1–N13_Å": 3.88, "bonded": "Al to 3 Al and 1 Ta; N to 2 Al"}}, "at_the_top": {"bonds_to_the_slab_Å": {"Al1–Ta(s)": [2.61], "Al1–Al(s)": [2.76, 2.9, 2.9, 3.13], "N13–Al(s)": [1.9]}, "own_bonds_Å": {"Al1–C2": 1.98, "C2–C5": 1.54, "C9–N13": 1.46, "N13–C14": 1.46}, "bader_charge_e": -0.56, "bader_charges_e": {"Al1": 0.95, "C2": -0.67, "C5": 0.03, "C9": 0.32, "N13": -1.39, "C14": 0.32}, "work_function_eV": {"clean": 4.01, "with_it": 3.73}, "d_band_centre_of_the_bonded_atoms_when_clean_eV": 0.47, "largest_move_of_a_slab_atom_Å": 0.19, "wavenumbers_cm-1": "152i 41 54 78 84 93 119 130 149 204 211 221 231 258 262 275 475 590 598 899 921 931 974 1037 1069 1109 1133 1160 1208 1219 1361 1384 1392 1405 1411 1424 1438 1440 1448 1460 2853 2861 2887 2901 2916 2918 2944 2954 2972 2973 2979", "structure_Å": "Al1 0.00 0.00 1.35; C2 -0.56 -0.08 3.24; H3 -0.26 0.87 3.72; H4 0.01 -0.87 3.76; C5 -2.07 -0.30 3.42; H6 -2.36 -0.28 4.48; H7 -2.66 0.47 2.90; H8 -2.39 -1.27 3.01; C9 2.28 2.92 2.85; H10 3.25 3.07 3.36; H11 2.04 3.84 2.30; H12 1.51 2.78 3.64; N13 2.32 1.77 1.95; C14 2.82 0.59 2.64; H15 3.86 0.73 2.99; H16 2.82 -0.29 1.96; H17 2.21 0.34 3.53; Ta(s) 0.28 -0.11 -1.25; Al(s) 1.66 -2.29 0.00; Al(s) -1.13 2.12 0.00; Al(s) -1.10 -2.31 -0.01; Al(s) 1.70 2.04 0.18"}}, "run_times": ["a search for a fragment's poses with the learned potential PET-MAD (101 atoms): 824 s on 16 vCPUs (AMD EPYC).", "a search for a step's saddles with the learned potential PET-MAD (101 atoms): 1,031 s on 16 vCPUs (Intel Xeon).", "rev-vdW-DF2 search for a saddle and its ends in our DFT code, with the learned potential PET-MAD choosing the steps (101 atoms): 3,039 s on 16 vCPUs (Intel Xeon).", "rev-vdW-DF2 relaxation of a slab in our DFT code (84 atoms): 35 s on 16 vCPUs (AMD EPYC).", "rev-vdW-DF2 single point on a slab in our DFT code, with a search for lower electronic states, 3 runs (84 to 101 atoms): 17 to 671 s each on 16 vCPUs (AMD EPYC, Intel Xeon).", "r²SCAN+rVV10 single point on a slab in our DFT code, with a search for lower electronic states, 2 runs (84 to 101 atoms): 101 to 209 s each on 16 vCPUs (AMD EPYC).", "optB88-vdW single point on a slab in our DFT code, with a search for lower electronic states, 2 runs (84 to 101 atoms): 38 to 70 s each on 16 vCPUs (AMD EPYC).", "RPBE single point on a slab in our DFT code, with a search for lower electronic states, 2 runs (84 to 101 atoms): 43 to 122 s each on 16 vCPUs (AMD EPYC).", "searches for saddles and their ends with a learned potential, and not DFT (101 atoms): 48 s on one shared H100.", "rev-vdW-DF2 force constants of an adsorbate by finite differences in our DFT code, 3 runs (101 atoms): 491 to 620 s each on 16 vCPUs (AMD EPYC)."]}